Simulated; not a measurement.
{"title": "A matched pair for the selective deposition of HfO₂: HfCp₂Cl₂, with BuSH as the inhibitor, on W(110) and on SiO₂", "precursor": "HfCp₂Cl₂ [dichlorobis(cyclopentadienyl)hafnium]", "inhibitor": "BuSH [butanethiol]", "co-reactant": "H₂O [water]", "series": ["Selective deposition: each precursor, after BuSH [butanethiol], on two surfaces. The first is bare W(110), and the second is amorphous SiO₂ with 4.1 OH per nm²", "Selective deposition: HfCp₂Cl₂ [dichlorobis(cyclopentadienyl)hafnium], after each inhibitor, on two surfaces. The first is bare W(110), and the second is amorphous SiO₂ with 4.1 OH per nm²"], "method": "Plane-wave PAW DFT, on periodic slabs. Learned potentials quenched any glass and proposed the poses and paths, and r²SCAN+rVV10 refined the lowest, so it gives the structures, bond lengths and charges. The other functionals' energies are single points on those structures, with hybrids only where the slab has a gap. A lower pose or path may exist, and only a few sorts of first reaction were searched. On a layer those were up to three sorts at what is left of the surface, and one attack on the inhibitor.", "known_errors": "Such calculations failed our test of whether they predict a measured selectivity. A kinetic rule, which we fixed beforehand, turned their energies into a call of growth on one surface, on the other, or with no selectivity. It was right for 22 of 50 published cases (44%), where always saying “no selectivity” is right for 25. Of the 25 selective cases it got 6 and had 3 backwards, and it called 9 of the other 25 selective. Where all the functionals agreed it was right for 19 of 38. On 24 further cases it got 11, as does that same guess. This tests the slabs, the energies and that rule together, and says nothing of any one energy's accuracy. The simpler comparisons of rates that are given here weren't tested themselves, and neither they nor the methods' agreement should be read as a forecast of whether or where a film grows. Each surface is one small, ideal patch, which is taken to stay as it is. A rate is that of the most reactive site that was found, however scarce, so a face with few such sites can seem as reactive as one with many. Steps, grain boundaries, dirt, later reactions, the precursor's decomposition in the gas and the growth of nuclei are left out, so a ratio of first steps' rates isn't a film's selectivity. This method's transition states missed our check against measurements: r²SCAN+rVV10 put 18 of 19, mostly of small molecules on silicon and metals, lower against the gas than experiments do, and was off by 0.38 eV on average (76% of their mean size, or 3.7 decades in a rate at 250 °C), and rev-vdW-DF2 by 0.30 eV (59%). A second check judged r²SCAN+rVV10's mean errors by pass marks that we fixed beforehand. Its measurements are mostly of small molecules, and its desorptions mostly of weakly bound ones, near 200 K. The 55 free-energy barriers to desorption from metals were 22% off, mostly too high, which passes, but is no better than guessing one value for all (rev-vdW-DF2 was 30% off, mostly too low, and misses). Without Au and Ag r²SCAN+rVV10's error is 32%, which would miss. The 31 on bare oxides and graphite were 18% off, which passes (rev-vdW-DF2 was 29% off, and misses). The 20 prefactors of desorption were 1.5 decades off, mostly too high, which only just passes, but is no better than guessing one value for all. The 16 free-energy barriers to a first reaction on metals were 26% off, mostly too low, which misses (rev-vdW-DF2 was 26% off, mostly too low, and misses). The 14 free-energy barriers to a layer's decomposition on metals were 51% off, mostly too high, which misses, and is no better than guessing one value for all (rev-vdW-DF2 was 50% off, and misses). The worst was four times too high, in a perfect layer that left its fragments no free site, and 3 more layers gave no value. The 10 chances that a precursor reacts at a collision were 4.2 decades off, too high in 8, which misses, and is no better than guessing one value for all (rev-vdW-DF2 was 4.0 decades off, too high in 8, and misses). About half of those references are our estimates from the dose that saturates a face, whereas the calculation is for its best site. The 12 chances that H₂ or CH₄ reacts at a collision with a metal were 1.6 decades off, too high in 12, which passes (rev-vdW-DF2 was 1.0 decades off, too high in 10, and passes). The 43 full layers' densities were 27% off, which misses. On metals the outcome was right for 42 of 43 molecules that react on heating, and 18 of 27 that leave whole, which misses. Another 5 of its slowest cases hadn't ended. No rate was checked for a precursor of Mo, Ru or Hf, on a native oxide, or for any precursor on a layer. The SiO₂ slab isn't in its lowest form. The values here count from the slab as it was prepared, unless they say otherwise.", "definitions": "Energies are electronic ones, in eV, with no zero-point term. A binding energy, a top and a reaction energy count from the surface and the molecule apart, and are negative where they lie lower. A reaction's top is its highest saddle, or what stands in for one, and its products may lie higher still. Its barrier is that top above the whole molecule's bound state, as it's given. No barrier was searched between that state and the gas or a path's start, so the desorption barrier is taken as the binding's size. A reaction's values are those of the site where its path was followed, and its product may lie lower at another. A table of the fastest reaction's rates takes each method's own fastest at each temperature. But on a layer each reaction's way in from the gas was followed too, and gives the top where it's the harder step. A layer's loss counts from the intact layer, with any co-reactant apart. It's that of one of the better-held molecules, so a weaker one may go sooner, and the last ones later. A method that has no value for it is given r²SCAN+rVV10's in the fates. Those and the uptakes are a freshly dosed layer's, before any co-reactant. A star marks what is bound to the surface, and ·H a molecule or ligand that has taken up a hydrogen.", "rates": {"about": "Rates are by transition-state theory, from each named method's energies on r²SCAN+rVV10's structures, with a value for each temperature. The spread is the range of the methods' logarithms. rev-vdW-DF2 and optB88-vdW are close kin, so their agreement shows little. Gases are ideal, with their translation, rigid rotation, symmetry number and spin. Calculated vibrations are r²SCAN+rVV10's harmonic ones, of the whole molecule and of the surface's light atoms that it engages. A small imaginary one counts as real, and any under 50 cm⁻¹ is raised to that. Estimated vibrations come from a rule of ours, which turns a gas's rigid motions into soft vibrations and is fitted to calculated ones, so their prefactors are only typical ones. On 919 calculated states, most of them outside that fit, it misses the free energy's thermal part by 12% on average (about 13-fold in a rate at 280 °C), and by far more with bulky ligands, so it's shifted to match a like calculated state where there is one. For a bulky precursor that is bonded or reacting on an insulator's layer, that shift instead comes from fits of ours to how tightly its structure is held, made on about 4,000 calculated states. With each face left out in turn, they miss those states' thermal part by 5% on average (about threefold in a rate at 250 °C). They're less sure in the most crowded states, and at a top that is no saddle. On a conductor's layer the same fits are used, and are less sure, since they were made on insulators. They're corrected there by half of their mean miss on the clean face, for that precursor or else for others. Every site is taken to cover 0.2 nm², to match the calculated one, to ignore its neighbours and to trap each molecule that strikes it while it's empty. Desorption follows from that by detailed balance. “At once” marks a constant over kT/h, about 10¹³ s⁻¹, where this theory fails and no spread is given. A reaction's rate is how fast an unreacted site is converted for good, if that were its only reaction. A product can fall back until its by-product leaves, or until a further step uses it up, which is assumed to take a second. Only the time that a site spends unreacted is counted, so a rate can exceed that step's. A reaction with no barrier, whose product lies below the bound molecule, is taken straight from the gas, with no wait as that molecule, so its rate is an upper limit. A layer's group that leaves as a molecule counts as lost only once it's in the gas. An H atom that splits off an arriving molecule on a metal is assumed not to return. The rate includes the wait for a molecule, so it can't exceed the collisions, and methods that all reach that limit may still differ on the barrier. Tunnelling, other conformers and a weakly bound molecule's free gliding are left out, so the spread isn't the whole error. These are single steps on an ideal face, and not rates of growth.", "celsius": [150, 250, 350], "pressures_Pa": {"precursor": 10, "inhibitor": 100, "co-reactant": 100}}, "surfaces": {"W(110)": {"is": "bare W(110)", "work_function_eV": {"r²SCAN+rVV10": 4.99}}, "SiO₂": {"is": "amorphous SiO₂ with 4.1 OH per nm²", "note": "This is one patch of 1.5 nm² of one glass, whose sites differ from each other and from other patches'. It has strained small rings, and hollows about 5 Å deep.", "its_form_here": "These are the values of another form of the surface, 0.02 eV below the prepared one in r²SCAN+rVV10, to which it relaxed once a molecule was taken off.", "slab's_band_edges_from_the_vacuum_eV": {"r²SCAN+rVV10": {"highest_filled": -7.93, "lowest_empty": -1.73}, "HSE06-D3(BJ)": {"highest_filled": -8.87, "lowest_empty": -1.55}}}}, "precursor_on_the_clean_surfaces": {"W(110)": {"cell": "1.13 nm², 64 atoms before the gas, 3×3 k-points and 510 eV", "doubts": ["Some of these results are doubtful; see the notes after them."], "whole_molecule": {"held_by": "4 bonds between its C and the face's W, 4 bonds between its Cl and the face's W, 3 bonds between its Hf and the face's W and 1 bond between its H and the face's W", "shortest_distances_Å": {"its C to the face's W": 2.22, "its Cl to the face's W": 2.51, "its Hf to the face's W": 3.09}, "its_most_stretched_bond": "Hf–C, by 23%", "bader_charge_of_the_bound_molecule_e": -1.36, "binding_energy_eV": {"r²SCAN+rVV10": -2.34, "rev-vdW-DF2": -1.89, "optB88-vdW": -1.59, "spread": "0.75 eV (32%)"}, "vibrations": "calculated", "desorption": {"log10_prefactor_per_second_at_250_C": 18.8, "log10_rate_constant_per_second": {"r²SCAN+rVV10": [-10.9, -5.2, -1.4], "rev-vdW-DF2": [-5.5, -0.9, 2.3], "optB88-vdW": [-2.0, 2.0, 4.7], "spread": [8.9, 7.2, 6.1]}}}, "fastest_reaction_by_r²SCAN+rVV10_at_250_C": {"equation": "HfCp₂Cl₂ → Hf(C₅H₅)₂Cl* + Cl*", "doubts": ["Some of these results are doubtful; see the notes after them."], "sort": "scission of its Hf–Cl bond", "bader_charge_of_the_gas's_atoms_at_its_end_e": -0.89, "reaction_energy_eV": {"r²SCAN+rVV10": -2.8, "rev-vdW-DF2": -2.36, "optB88-vdW": -2.14, "spread": "0.66 eV (24%)"}, "vibrations": "calculated", "notes_on_the_results": {"doubts": ["No barrier was found on the path to its product, so its rate is an upper limit.", "Its reaction energy is that of a lower form of the product, to which no way was calculated."]}}, "other_reactions": [{"equation": "HfCp₂Cl₂ → HfC₁₀H₈Cl* + H* + H* + Cl*, in which further bonds part too", "doubts": ["Some of these results are doubtful; see the notes after them."], "r²SCAN+rVV10": {"reaction_energy_eV": -6.07}, "notes_on_the_results": {"doubts": ["One of its bonds parts where no saddle was located, so its saddle is that of another stage.", "Its saddle is very loose, or another motion's.", "Bonds other than its own changed too, and the energies include that.", "Its reaction energy is that of a lower form of the product, to which no way was calculated."]}}], "notes_on_the_results": {"doubts": ["The bound molecule has a bond far longer than in the gas (Hf–C, by 23%), so it's only loosely called whole."]}}, "SiO₂": {"whole_molecule": {"held_by": "1 hydrogen bond between its Cl and the face's H", "shortest_distances_Å": {"its Cl to the face's H": 2.09}, "bader_charge_of_the_bound_molecule_e": 0.07, "binding_energy_eV": {"r²SCAN+rVV10": -1.31, "rev-vdW-DF2": -1.22, "optB88-vdW": -1.56, "HSE06-D3(BJ)": -1.51, "ωB97M-V": -1.39, "spread": "0.34 eV (26%)"}, "vibrations": "calculated", "desorption": {"log10_prefactor_per_second_at_250_C": 18.4, "log10_rate_constant_per_second": {"r²SCAN+rVV10": [4.0, 6.7, 8.6], "rev-vdW-DF2": [5.1, 7.6, 9.3], "optB88-vdW": [1.0, 4.3, 6.6], "HSE06-D3(BJ)": [1.6, 4.8, 7.0], "ωB97M-V": [3.0, 6.0, 7.9], "spread": [4.1, 3.3, 2.7]}}}, "fastest_reaction_by_r²SCAN+rVV10_at_250_C": {"equation": "O–H* + HfCp₂Cl₂ → O–Hf(C₅H₅)₂Cl* + HCl", "sort": "exchange of its Cl with the face's O–H", "lengths_at_its_top_Å": {"O–H, parting": 1.08, "H–Cl, forming": 1.72, "Hf–O, forming": 2.19}, "reaction_energy_with_the_by_product_in_the_gas_eV": {"r²SCAN+rVV10": -0.23, "rev-vdW-DF2": -0.16, "optB88-vdW": -0.34, "HSE06-D3(BJ)": -0.26, "ωB97M-V": -0.26, "spread": "0.18 eV (78%)"}, "desorption_barrier_of_the_by_product_eV": {"r²SCAN+rVV10": 0.3, "rev-vdW-DF2": 0.26, "optB88-vdW": 0.33, "HSE06-D3(BJ)": 0.27, "ωB97M-V": 0.26, "spread": "0.07 eV (23%)"}, "vibrations": "calculated", "log10_prefactor_per_second_at_250_C": 11.3, "notes_on_the_results": {"doubts": ["A path with a saddle 0.41 eV lower was passed over, for its poorer product or its other stages."]}}, "other_reactions": [{"equation": "O–H* + HfCp₂Cl₂ → O–Hf(C₅H₅)Cl₂* + CpH", "r²SCAN+rVV10": {"reaction_energy_with_the_by_product_in_the_gas_eV": -0.76}, "notes_on_the_results": {"doubts": ["A neighbouring proton served, and at the path's end its group hasn't got the reacting group's own in return."]}}]}}, "inhibitor_on_the_clean_surfaces": {"W(110)": {"cell": "1.13 nm², 64 atoms before the gas, 3×3 k-points and 510 eV", "whole_molecule": {"held_by": "2 bonds between its S and the face's W", "shortest_distances_Å": {"its S to the face's W": 2.42}, "bader_charge_of_the_bound_molecule_e": -0.22, "binding_energy_eV": {"r²SCAN+rVV10": -2.16, "rev-vdW-DF2": -1.87, "optB88-vdW": -1.83, "spread": "0.33 eV (15%)"}, "vibrations": "calculated", "desorption": {"log10_prefactor_per_second_at_250_C": 18.3, "log10_rate_constant_per_second": {"r²SCAN+rVV10": [-6.5, -1.8, 1.4], "rev-vdW-DF2": [-3.0, 1.1, 3.8], "optB88-vdW": [-2.5, 1.5, 4.2], "spread": [4.0, 3.3, 2.8]}}}, "fastest_reaction_by_r²SCAN+rVV10_at_250_C": {"equation": "BuSH → SBu* + H*, by S–H scission", "doubts": ["Some of these results are doubtful; see the notes after them."], "sort": "scission of its S–H bond", "bader_charge_of_the_gas's_atoms_at_its_end_e": -1.09, "vibrations": "calculated", "notes_on_the_results": {"doubts": ["No barrier was found on the path to its product, so its rate is an upper limit."]}}, "other_reactions": [{"equation": "BuSH → C₄H₉* + S* + H*, in which further bonds part too", "doubts": ["Some of these results are doubtful; see the notes after them."], "notes_on_the_results": {"doubts": ["Bonds other than its own changed too, and the energies include that.", "A path with a saddle 0.62 eV lower was passed over, for its poorer product or its other stages.", "Its reaction energy is that of a lower form of the product, to which no way was calculated."]}}]}, "SiO₂": {"whole_molecule": {"held_by": "2 hydrogen bonds between its S and the face's H", "shortest_distances_Å": {"its S to the face's H": 2.17}, "bader_charge_of_the_bound_molecule_e": 0.09, "binding_energy_eV": {"r²SCAN+rVV10": -0.94, "rev-vdW-DF2": -0.9, "optB88-vdW": -1.14, "HSE06-D3(BJ)": -1.03, "ωB97M-V": -0.94, "spread": "0.24 eV (26%)"}, "vibrations": "calculated", "desorption": {"log10_prefactor_per_second_at_250_C": 17.4, "log10_rate_constant_per_second": {"r²SCAN+rVV10": [7.6, 9.5, 10.8], "rev-vdW-DF2": [8.1, 9.9, 11.1], "optB88-vdW": [5.2, 7.5, 9.1], "HSE06-D3(BJ)": [6.5, 8.6, 10.0], "ωB97M-V": [7.6, 9.5, 10.8], "spread": [2.9, 2.4, 2.0]}}}, "fastest_reaction_by_r²SCAN+rVV10_at_250_C": {"equation": "OH* + BuSH → SBu* + H₂O", "sort": "condensation of its S–H with the face's O–H group", "lengths_at_its_top_Å": {"S–H, parting": 1.68, "Si–O, parting": 1.74, "H–O, forming": 1.16, "Si–S, forming": 2.47}, "desorption_barrier_of_the_by_product_eV": {"r²SCAN+rVV10": 0.2, "rev-vdW-DF2": 0.06, "optB88-vdW": 0.13, "HSE06-D3(BJ)": 0.06, "ωB97M-V": 0.17, "spread": "0.14 eV (70%)"}, "vibrations": "calculated", "log10_prefactor_per_second_at_250_C": 11.9}, "other_reactions": [{"equation": "BuSH → SBu* + H*, by S–H scission, opening one of the face's Si–O bonds", "notes_on_the_results": {"doubts": ["At 250 °C its product mostly falls back.", "A path with a saddle 0.12 eV lower was passed over, for its poorer product or its other stages."]}}]}}, "inhibitor_layers": {"W(110)": {"form": "a layer of C₄H₉S from BuSH, held by S–W bonds (BuSH → C₄H₉S* + ½ H₂)", "molecules_in_the_cell": 9, "molecules_per_nm2": 6.1, "height_Å": 8.1, "bonds_to_the_face": {"S–W": {"for_each_molecule": 2.9, "mean_Å": 2.48}}, "share_of_the_face_hidden_from_above": 0.99, "widest_opening_from_above_Å": 0.4, "widest_opening_with_one_missing_Å": 3.0, "energy_of_adding_the_first_eV": {"r²SCAN+rVV10": -2.84, "rev-vdW-DF2": -2.58, "optB88-vdW": -2.56, "spread": "0.28 eV (10%)"}, "loss_by_heat": {"equation": "C₄H₉S* → C₄H₉* + S*", "doubts": ["Some of these results are doubtful; see the notes after them."], "vibrations": "calculated and estimated", "notes_on_the_results": {"doubts": ["By r²SCAN+rVV10 at 250 °C its product mostly falls back, so its rate of crossing is an upper limit on its decomposing by this path.", "In C₄H₉S* → C₄H₉* + S* nothing was followed to the gas. Its products were reached by no joined path, and may still lie far above their lowest places. So the molecule may decompose nearly as fast as it crosses that top.", "Its reaction energy is that of a lower form of the product, to which no way was calculated.", "The layer is crowded, in that its weakest molecule gains 0.6 eV less than a lone one in r²SCAN+rVV10. Any one molecule's loss can relieve that, so a fast loss may only thin the layer."]}}, "loss_by_H₂O": {"equation": "C₄H₉S* + H₂O → BuSH + OH*", "doubts": ["Some of these results are doubtful; see the notes after them."], "note": "In r²SCAN+rVV10 its top is crossed far faster than this, and the rate is set by the escape of what leaves.", "vibrations": "calculated", "notes_on_the_results": {"doubts": ["This is of H₂O's binding. The face has rearranged under the bound molecule, in that 1 of its W–S bonds parted. The binding includes that, and no barrier to it was searched for.", "The layer is crowded, in that its weakest molecule gains 0.6 eV less than a lone one in r²SCAN+rVV10. Any one molecule's loss can relieve that, so a fast loss may only thin the layer."]}}}, "SiO₂": {"form": "a layer of C₄H₉S from BuSH, held by S–Si bonds, in place of some of the face's OH (BuSH + OH* → C₄H₉S* + H₂O)", "molecules_in_the_cell": 5, "molecules_per_nm2": 3.4, "height_Å": 3.5, "bonds_to_the_face": {"S–Si": {"for_each_molecule": 1.0, "mean_Å": 2.11}}, "share_of_the_face_hidden_from_above": 0.94, "widest_opening_from_above_Å": 1.6, "widest_opening_with_one_missing_Å": 2.4, "face's_protons_left_in_the_cell": {"O–H": 1}, "energy_of_adding_the_first_eV": {"r²SCAN+rVV10": 0.24, "rev-vdW-DF2": 0.19, "optB88-vdW": 0.06, "HSE06-D3(BJ)": 0.06, "ωB97M-V": 0.2, "spread": "0.18 eV (75%)"}, "notes_on_the_results": {"doubts": ["By r²SCAN+rVV10 this form wouldn't be taken up in 100 s at 100 Pa and then stay for a second, between 100 and 300 °C, so the layer may not form.", "At 200 °C, with the inhibitor at 100 Pa and what it gives off at 0.1 Pa, this layer's free energy is about 1.7 eV a cell above that of the clean face, by r²SCAN+rVV10 and a lone molecule's thermal terms. So it would fill only with more of the inhibitor, or less of that gas."]}}}, "precursor_on_a_full_layer": {"W(110)": {"note": "These take the layer as given, though r²SCAN+rVV10 doesn't show it to stay at 150 or 250 or 350 °C.", "cell": "1.48 nm², with 210 atoms in the slab and its layer, 2×2 k-points and a cutoff of 510 eV", "whole_molecule": {"held_by": "no bond or hydrogen bond, going by distances", "shortest_distances_Å": {"its Cl to an inhibitor's H": 2.82}, "height_of_its_Hf_above_the_undisturbed_layer's_highest_heavy_atom_Å": 4.1, "bader_charge_of_the_bound_molecule_e": -0.07, "binding_energy_eV": {"r²SCAN+rVV10": -0.38, "rev-vdW-DF2": -0.34, "optB88-vdW": -0.52, "spread": "0.18 eV (47%)"}, "vibrations": "estimated", "desorption": {"log10_rate_constant_per_second": {"r²SCAN+rVV10": ["at once", "at once", "at once"], "rev-vdW-DF2": ["at once", "at once", "at once"], "optB88-vdW": [12.8, "at once", "at once"]}}}}, "SiO₂": "It wasn't calculated, since this layer isn't shown to stay at any of these temperatures, by any of the methods."}, "precursor_on_a_layer_with_one_molecule_missing": {"W(110)": {"note": "These take the layer as given, though r²SCAN+rVV10 doesn't show it to stay at 150 or 250 or 350 °C.", "cell": "1.48 nm², with 196 atoms in the slab and its layer, 2×2 k-points and a cutoff of 510 eV", "whole_molecule": {"held_by": "no bond or hydrogen bond, going by distances", "shortest_distances_Å": {"its H to an inhibitor's H": 2.14}, "height_of_its_Hf_above_the_undisturbed_layer's_highest_heavy_atom_Å": 2.5, "bader_charge_of_the_bound_molecule_e": -0.02, "binding_energy_eV": {"r²SCAN+rVV10": -0.63, "rev-vdW-DF2": -0.56, "optB88-vdW": -0.84, "spread": "0.28 eV (44%)"}, "vibrations": "estimated", "desorption": {"log10_prefactor_per_second_at_250_C": 17.6, "log10_rate_constant_per_second": {"r²SCAN+rVV10": [11.5, 12.7, "at once"], "rev-vdW-DF2": [12.3, "at once", "at once"], "optB88-vdW": [9.0, 10.7, 11.8], "spread": [3.3, null, null]}}}, "other_reactions": [{"equation": "HfCp₂Cl₂ → C₁₀H₉Cl₂Hf* + H*, by C–H scission", "doubts": ["Some of these results are doubtful; see the notes after them."], "r²SCAN+rVV10": {"reaction_energy_eV": 0.99}, "notes_on_the_results": {"doubts": ["The search met a form of the layer that lies 0.20 eV below the one that it was given, and its energies count from that.", "The search moved inhibitors by up to 1.7 Å across the face, and the energies include that. No barrier to those moves was calculated, so the layer may block more than this shows."]}}], "notes_on_the_results": {"doubts": ["The search met a form of the layer that lies 0.20 eV below the one that it was given, and its energies count from that."]}}, "SiO₂": "It wasn't calculated, since this layer isn't shown to stay at any of these temperatures, by any of the methods."}, "comparison": {"about": "These are calculated steps on ideal slabs, and no forecast of whether or where a film grows, even where the methods agree. A rule that we built on such steps called 22 of 50 published cases of selective deposition rightly (44%), where always saying “no selectivity” gets 25. What follows comes from the same states as the rates above. The precursor's uptake is how often an empty site gains it for at least a second. Where the bound molecule stays that long, every collision is assumed to count, less any that a calculated saddle before that state turns back. Otherwise it's the collisions times the chance of its likeliest reaction that leaves its central atom there. It has a range where a product can fall back or carry that atom off, or where the whole molecule, if it ignored its neighbours, would fill most sites but leaves within a second, as the further step that uses that state up takes a second or no time. Where r²SCAN+rVV10 has a by-product leave within that second, its calculated exit is the further step, and gives no range. By our own criterion the inhibitor stays where a lone molecule takes the layer's form within 100 s at 100 Pa, and then can't return to the gas within a second. A form that loses an H to a metal, or an acidic one to a bare metallic nitride's N or a metal's adsorbed O (whose hop to the metal is assumed), stays instead unless it's over 0.2 eV uphill in free energy, with that H adsorbed or gone as H₂ at 0.1 Pa, and always where we lack the H's energy. The layer is then taken to be complete, unless heat removes one of its molecules, or takes one over the top of a scission on a metal (other than a β hydrogen's), within a second, which may only thin it, and the precursor then has no rate. Nor has it where a form that wouldn't last crosses such a top, or loses one of two fragments other than H, sooner than it returns to the gas. Otherwise, where no form stays the surface is taken to be clean, though a few molecules may still break there, and where only another form does, whose layer wasn't calculated, the precursor has no rate. A layer is full by our own cut-off on what a further molecule gains, and a missing molecule's site is as it was before the inhibitor came. Further bonds, cross-links and reactions of a molecule's leftover ligands are left out, and only a few sorts of loss were searched. A form that has given off a by-product is assumed not to return, though on a hydroxylated oxide it might, by taking a neighbouring OH's proton.", "the_inhibitor's_fate": {"W(110)": {"r²SCAN+rVV10": ["thins or decomposes", "thins or decomposes", "thins or decomposes"], "rev-vdW-DF2": ["thins or decomposes", "thins or decomposes", "thins or decomposes"], "optB88-vdW": ["thins or decomposes", "thins or decomposes", "thins or decomposes"]}, "SiO₂": {"r²SCAN+rVV10": ["reacts too slowly to stay", "reacts too slowly to stay", "reacts too slowly to stay"], "rev-vdW-DF2": ["reacts too slowly to stay", "reacts too slowly to stay", "reacts too slowly to stay"], "optB88-vdW": ["reacts too slowly to stay", "reacts too slowly to stay", "reacts too slowly to stay"], "HSE06-D3(BJ)": ["reacts too slowly to stay", "reacts too slowly to stay", "reacts too slowly to stay"], "ωB97M-V": ["reacts too slowly to stay", "reacts too slowly to stay", "reacts too slowly to stay"]}}, "log10_of_the_precursor's_uptake_on_W(110)_over_that_on_SiO₂": {"without the inhibitor": {"r²SCAN+rVV10": ["0.0 to 2.0", 3.0, 3.6], "rev-vdW-DF2": [3.9, 4.5, 4.9], "optB88-vdW": ["0.0 to 1.1", 2.2, 3.0], "spread": [3.9, 2.3, 1.9]}}, "at_250_C": {"without the inhibitor": "By r²SCAN+rVV10, on W(110) the precursor binds by 2.3 eV and stays, and is assumed to be taken up at every collision, which is an upper limit, as any barrier on its way in is left out. On W(110) its bound state already has a bond far longer than in the gas, and so is partly reacted. On SiO₂ the precursor is taken up by reacting (O–H* + HfCp₂Cl₂ → O–Hf(C₅H₅)₂Cl* + HCl), at about 10^1 s⁻¹. On SiO₂ that reaction may have an easier way than the one that is given, so the rate may be too low. Its calculated uptake is at least tenfold faster on W(110) by all 3 methods. It's over 1 s⁻¹ on both by r²SCAN+rVV10 and optB88-vdW."}}, "run_times": {"about": "Measured hours of all the calculations that this pair draws on, most of which other records share. A card is a GPU.", "programs": ["dft", "dft", "PET-MAD-S 1.6.0", "simple-dftd3 1.7"], "r²SCAN+rVV10": {"core_hours": 1649.56, "card_hours": 0.45}, "rev-vdW-DF2": {"core_hours": 217.74}, "optB88-vdW": {"core_hours": 243.53}, "HSE06-D3(BJ)": {"core_hours": 0.26, "card_hours": 0.14}, "ωB97M-V": {"core_hours": 0.83, "card_hours": 0.27}, "searches, and other runs": {"core_hours": 674.02, "card_hours": 0.28}}}